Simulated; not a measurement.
{"formula": "BaAgScF6", "space_group": "P-31c", "property": "Seebeck coefficient against doping and temperature", "of": {"carriers": "holes"}, "method": {"name": "Boltzmann equation at a constant relaxation time, on HSE06's bands with spin–orbit coupling, as our own script fitted them to its levels and r²SCAN's", "program": "The DFT code and BoltzTraP2 26.3.1", "known_error": "In our only tests with gaps over 1 eV in r²SCAN, on three oxides and TiCoSb, whose gaps reach 2.2 eV, it fell short of all 14 measured coefficients, typically by a third. Our checks add no k-points between the lines that a note describes, so a value can occasionally be off by several times what they show, above all where many bands cross near an edge, as in a supercell."}, "notes": ["Each mass is that of one parabolic band with as many holes and the same conductivity or Seebeck coefficient.", "The values without an axis are for grains of all orientations side by side.", "While one sign of carrier conducts, the coefficient depends on how the relaxation time changes with energy, and not on its length. The second set of values has scattering in proportion to the density of states, which in doped crystals missed measurements by more, nearly always falling short, and sometimes had the wrong sign.", "Doping only moves the Fermi level in the static crystal's bands, which is crude at 10²¹ per cm³. Phonon drag and polarons are left out, and whether the crystal can be so doped or so heated isn't calculated.", "The remaining notes are on the crystal's structure and ground state.", "r²SCAN puts Cu's and Ag's filled d levels too high, so such a compound's gap is typically 1 to 2 eV too narrow, and can close."], "caution": "Some of these results are doubtful; see the notes after them.", "values": {"net_doping_per_cm3": [1e+18, 1e+19, 1e+20, 1e+21], "seebeck_coefficient_microvolt_per_K": {"300 K": [843, 644, 446, 247], "600 K": [868, 669, 471, 270], "900 K": [872, 674, 475, 274]}, "seebeck_coefficient_with_scattering_by_density_of_states_microvolt_per_K": {"300 K": [836, 638, 440, 244], "600 K": [867, 668, 470, 269], "900 K": [871, 672, 474, 272]}, "seebeck_coefficient_by_axis_microvolt_per_K": {"a": {"300 K": [848, 649, 451, 252], "600 K": [872, 674, 475, 274], "900 K": [875, 677, 478, 277]}, "c": {"300 K": [828, 630, 431, 230], "600 K": [852, 654, 455, 254], "900 K": [860, 661, 463, 261]}}, "conductivity_over_relaxation_time_1e18_per_ohm_m_s": {"300 K": [0.0002, 0.002, 0.02, 0.19], "600 K": [0.00011, 0.0011, 0.011, 0.11], "900 K": [7.7e-05, 0.00077, 0.0077, 0.074]}, "conductivity_over_relaxation_time_by_axis_1e18_per_ohm_m_s": {"a": {"300 K": [0.00022, 0.0022, 0.022, 0.21], "600 K": [0.00013, 0.0013, 0.013, 0.12], "900 K": [9.2e-05, 0.00092, 0.0092, 0.089]}, "c": {"300 K": [0.00015, 0.0015, 0.015, 0.14], "600 K": [7.3e-05, 0.00073, 0.0072, 0.069], "900 K": [4.8e-05, 0.00047, 0.0047, 0.045]}}, "fermi_level_below_the_valence_band_top_eV": {"300 K": [-0.22, -0.16, -0.1, -0.04], "600 K": [-0.47, -0.35, -0.23, -0.11], "900 K": [-0.73, -0.55, -0.37, -0.19]}, "conductivity_mass_in_electron_masses": {"300 K": [140, 140, 140, 150], "600 K": [260, 260, 260, 270], "900 K": [370, 370, 370, 380]}, "seebeck_mass_in_electron_masses": {"300 K": [15, 15, 15, 14], "600 K": [9.1, 9.1, 9.0, 8.6], "900 K": [6.3, 6.2, 6.2, 5.9]}, "highest_power_factor_over_relaxation_time_1e10_W_per_m_K2_s": {"300 K": 1.1, "600 K": 0.77, "900 K": 0.56}, "doping_at_that_power_factor_per_cm3": {"300 K": 1e+21, "600 K": 1e+21, "900 K": 1e+21}, "seebeck_coefficient_at_that_power_factor_microvolt_per_K": {"300 K": 247, "600 K": 270, "900 K": 274}, "gap_of_these_bands_eV": 5.14}, "structure": {"cell": {"a": 5.916, "c": 10.698}, "sites": [["Ag", "2c", "1/3", "2/3", 0.25], ["Ba", "2b", 0, 0, 0], ["Sc", "2d", "2/3", "1/3", 0.25], ["F", "12i", 0.0542, 0.3837, 0.6423]], "relaxed_in": "r²SCAN", "starting_structure": "a calculated one from the Alexandria database"}, "ground_state": {"method": "r²SCAN", "program": "dft", "energy_above_hull_meV_per_atom": 68, "magnetic_order": "none"}, "notes_on_the_results": {"notes": ["The holes are so heavy that they may hop rather than move in bands, which the calculation assumes.", "The bands are r²SCAN's, corrected by a fit to HSE06's own levels at 36 k-points. Near the edges the fit misses a point that is left out of it by about 2 meV, on average.", "The bands have a gap of 5.14 eV, against a gap of 3.61 eV in r²SCAN with spin–orbit coupling.", "Within 0.3 eV of their top, the valence bands have maxima at Γ (one valley), at A (one valley, 0.01 eV lower), at Γ (one valley, 0.05 eV lower) and at A (one valley, 0.06 eV lower). Valleys with a barrier of under 15 meV between them count as one. Where two bands cross, the interpolation can make the crossing look like a valley.", "The sums count the calculated bands' states within 1.2 eV of the band edges, with BoltzTraP2's limit on the Fermi function's argument (fd._FD_XMAX) set to 60. For the second set, our script finds the mean squared velocity at each energy in bins of 0.005 meV, on up to eight randomly shifted k-meshes.", "BoltzTraP2 interpolated the bands from 228 k-points that symmetry leaves distinct, and misses further points near the edges by about 1 meV. The crystal's lattice planes lie up to 10.7 Å apart, so each k-point near a band edge was put on a line of 16 across the zone, at right angles to those planes. As a check, the sums were repeated with lines of half as many, and with a Fourier series that is smoother from one line to the next, each time with other random shifts. That changes the given tables of Seebeck coefficients and conductivities by 3% or less, with a coefficient's size taken as at least 86 μV/K and at most 500.", "The highest power factor is sought among the dopings of 10¹⁷ to 10²¹ per cm³ that give the coefficient the carriers' own sign, and leave the Fermi level within 0.5 eV of the gap. At 300, 600 and 900 K it is still rising at one of those limits."]}, "run_times": {"this_property": ["r²SCAN+SOC single point with band energies, 3 runs (18 atoms, 48 k-points): from 18 s (bands at 6 k-points) to 32 s (bands at 24 k-points) on 16 vCPUs (Intel Xeon), summing to 79 s.", "Gaussian-process model of a hybrid's correction to the bands, 3 runs: 1 s each on 4 vCPUs (Intel Xeon), summing to 3 s.", "HSE06+SOC single point with band energies, 4 runs (18 atoms, 18 k-points, light settings): from 1.9 min (bands at 6 k-points) to 4.0 min (bands at 9 k-points) on 32 vCPUs (Intel Xeon), summing to 12 min.", "r²SCAN+SOC single point with band energies, 3 runs (18 atoms, 48 k-points): from 38 s (bands at 65 k-points) to 4.8 min (bands at 66 k-points) on 16 vCPUs (Intel Xeon), summing to 7.3 min.", "BoltzTraP2, band interpolation and Boltzmann transport, 3 runs (18 atoms, 12 bands): from 23 s (116 irreducible k-points) to 25 s (228 irreducible k-points) on 4 vCPUs (AMD EPYC), summing to 72 s.", "BoltzTraP2, band interpolation and search for valleys (18 atoms, 12 bands, 37 irreducible k-points): 3 s on 4 vCPUs (AMD EPYC).", "Together these used 8.6 vCPU-hours."]}}